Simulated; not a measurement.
{"formula": "ZnFeSnO4", "space_group": "Imma", "property": "surface energy and work function", "of": {"face": "(0 1 1)", "terminations": ["Sn, with Zn at 0.56 Å beneath it as cut", "Zn, with 3 O at 0.72 Å beneath it as cut"]}, "method": {"name": "r²SCAN on a slab", "program": "dft", "known_error": "In our r²SCAN tests on four faces of Fe and Ni, work functions were 0.25 to 1.0 eV too low, and Fe's mean surface energy matched measurement; other magnets' are untested."}, "notes": ["The slab was started in the crystal's magnetic order, and no other was tried at the face.", "The surface stress is rough: in our test on one face of a metal, it went from 0.8 to 1.9 N/m with the mesh and the thickness.", "The moments are sizes, for each element's outermost atoms, however deep those lie. Each is within a sphere whose radius is about 0.4 of its atom's shortest bond, so a change in that bond at the face changes the value by that alone.", "The cut breaks 9.3 Sn–O (2.05 to 2.10 Å) and 6.2 Zn–O (1.99 Å) bonds per nm², for the two new faces together.", "The slab's two sides differ, so its energy and stress are their means, and any pair of numbers is in the order of the terminations.", "The slab's atoms weren't shaken in DFT, so any distortion that orders the orbitals at the face may have been missed. In our tests with a U on six faces whose ions have a choice of orbitals, shaking lowered two surface energies, by 12 and 23%.", "The slab is bare and stoichiometric. A learned potential (PET-OMat) chose its cut and starting positions, from which r²SCAN relaxed it, with its middle held. A reconstruction may have been missed, and no other thickness was tried.", "The values leave out spin–orbit coupling.", "The remaining notes are on the crystal's structure and ground state.", "Without a U, r²SCAN can turn an insulating oxide or halide with moments into a metal.", "r²SCAN can give a metal moments that are too large, or that the real one lacks, and can choose the wrong order."], "caution": "Some of these results are doubtful; see the notes after them.", "structure": {"cell": {"a": 5.952, "b": 6.271, "c": 8.792}, "sites": [["Zn", "4e", 0, 0.25, 0.6409], ["Fe", "4c", 0.25, 0.25, 0.25], ["Sn", "4a", 0, 0, 0], ["O", "8h", 0, 0.0138, 0.2333], ["O", "8i", 0.2349, 0.25, 0.002]], "relaxed_in": "r²SCAN", "starting_structure": "a calculated one from the Alexandria database", "slab": {"atoms": 84, "thickness_A": 15.3, "surface_cell": {"a": 5.95, "b": 10.8, "gamma": 90.0}}}, "values": {"mean_surface_energy_J_per_m2": 0.54, "work_function_eV": [2.72, 4.51], "mean_tensile_surface_stress_averaged_over_directions_N_per_m": -0.5, "outer_atoms_move_out_from_slab_middle_A": [{"Sn": 0.2}, {"Zn": -0.71}], "moment_within_spheres_of_topmost_atoms_μB": [{"Fe": 3.32}, {"Fe": 3.74}], "their_moment_within_spheres_in_the_crystal_μB": [{"Fe": 3.45}, {"Fe": 3.45}]}, "ground_state": {"method": "r²SCAN", "program": "dft", "energy_above_hull_meV_per_atom": 71, "magnetic_order": "antiferromagnetic"}, "notes_on_the_results": {"notes": ["In r²SCAN+U (U = 2.5 eV on Fe) the crystal has a gap of 0.46 eV. Here it's relaxed and cut without the U, which our slabs keep only for closed shells, or for magnets with a clear gap. The slab's d or f electrons may still have settled in other orbitals than the crystal's, which isn't checked directly.", "Another cut of this face gives 0.49 J/m²."]}, "run_times": {"this_property": ["The learned potential PET-OMat, first guess at the structure, which DFT may not use (28 atoms): 15 s on 4 vCPUs (AMD EPYC).", "The learned potential PET-OMat, screening and relaxations of candidate slabs, 4 runs: from 80 s (at most 96 atoms, 1 face) to 5.5 min (at most 148 atoms, 5 faces) on 16 vCPUs (AMD EPYC), summing to 12 min.", "r²SCAN relaxation in a fixed cell, 5 runs (spin-polarised, cell with vacuum): from 4.6 min to 14 min (both of those: 84 atoms, 28 k-points, 6 steps) on 16 vCPUs (Intel Xeon), summing to 45 min.", "r²SCAN single point, 8 runs (spin-polarised): from 2.1 min (28 atoms, 756 k-points) to 14 min (84 atoms, 54 k-points, cell with vacuum) on 16 vCPUs, summing to 55 min.", "Together these used 30 vCPU-hours.", "These runs were for 5 cuts of its faces together."]}}